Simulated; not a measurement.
{"formula": "CaRh2In2", "space_group": "P4/mbm", "property": "plasma frequency and Fermi velocity", "method": {"name": "r²SCAN", "program": "The DFT code and BoltzTraP2 26.3.1", "known_error": "In our tests on 28 metals, its plasma frequencies missed the measured ones by 13% in the median and were mostly too high, most of all in the magnets Fe and FeSn, at 1.7 and 2.6 times the measured."}, "notes": ["BoltzTraP2 interpolated the bands from 285 irreducible k-points. The sums over the Fermi surface are at 300 K, without spin–orbit coupling. The plasma frequency is Drude's, unscreened. All electrons are taken to have one mean free path λ, which isn't calculated. Correlations that make electrons heavier are left out."], "structure": {"cell": {"a": 7.759, "c": 3.157}, "sites": [["Ca", "2a", 0, 0, 0], ["Rh", "4g", 0.149, 0.649, 0], ["In", "4h", 0.3538, 0.8538, 0.5]], "relaxed_in": "r²SCAN", "starting_structure": "a calculated one from the Alexandria database"}, "values": {"plasma_frequency_eV": 4.16, "rms_fermi_velocity_1e5_m_per_s": 6.35, "resistivity_times_mean_free_path_1e-16_ohm_m2": 18.9, "lowest_plasma_frequency_eV": 4.09, "highest_plasma_frequency_eV": 4.29, "resistivity_times_mean_free_path_along_best_axis_1e-16_ohm_m2": 17.2, "resistivity_times_mean_free_path_along_worst_axis_1e-16_ohm_m2": 19.8}, "ground_state": {"method": "r²SCAN", "program": "dft", "energy_above_hull_meV_per_atom": 12, "magnetic_order": "none"}, "notes_on_the_results": {"notes": ["The plasma frequency is 4.09 eV in the ab plane and 4.29 along c, with a root mean square of 4.16. On their own k-mesh, these sums have 0.31 states per eV and atom at the Fermi level.", "The resistivity times λ is 19.8 × 10⁻¹⁶ Ω m² in the ab plane and 17.2 along c, with a harmonic mean of 18.9."]}, "run_times": {"this_property": ["r²SCAN single point with band energies (10 atoms, 224 k-points, bands at 54 k-points): 25 s on 4 vCPUs (AMD EPYC).", "r²SCAN single point with band energies, 4 runs (10 atoms, 224 k-points): from 10 s (bands at 285 k-points) to 15 s (bands at 320 k-points) on 16 vCPUs (AMD EPYC), summing to 50 s.", "BoltzTraP2, band interpolation and Boltzmann transport, 3 runs (10 atoms, 6 bands): from 5 s (285 irreducible k-points) to 7 s (54 irreducible k-points) on 4 vCPUs (Intel Xeon), summing to 18 s.", "Together these used 16 vCPU-minutes."]}}